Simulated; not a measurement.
{"formula": "FePd9Ag2", "space_group": "P4/mmm", "property": "plasma frequency and Fermi velocity", "method": {"name": "r²SCAN", "program": "The DFT code and BoltzTraP2 26.3.1", "known_error": "In our tests on 28 metals, its plasma frequencies missed the measured ones by 13% in the median and were mostly too high, most of all in the magnets Fe and FeSn, at 1.7 and 2.6 times the measured."}, "notes": ["BoltzTraP2 interpolated the bands from 12903 irreducible k-points. The sums over the Fermi surface are at 300 K, without spin–orbit coupling. The plasma frequency is Drude's, unscreened. All electrons are taken to have one mean free path λ, which isn't calculated. Correlations that make electrons heavier are left out.", "These are the figures of the magnetic order that is given, and can change much with that order.", "The remaining notes are on the crystal's structure and ground state.", "r²SCAN puts the magnetic metals Cr, Fe and Co too low in energy beside many of their compounds, so one that has been made can seem unstable, most of all where that element is among its competing phases.", "r²SCAN can give a metal moments that are too large, or that the real one lacks, and can choose the wrong order."], "structure": {"cell": {"a": 3.938, "c": 11.683}, "sites": [["Fe", "1a", 0, 0, 0], ["Pd", "1c", 0.5, 0.5, 0], ["Pd", "2e", 0, 0.5, 0.5], ["Pd", "2h", 0.5, 0.5, 0.3284], ["Pd", "4i", 0, 0.5, 0.1572], ["Ag", "2g", 0, 0, 0.33]], "relaxed_in": "r²SCAN", "starting_structure": "a calculated one from the Alexandria database"}, "values": {"plasma_frequency_eV": 5.26, "rms_fermi_velocity_1e5_m_per_s": 4.27, "resistivity_times_mean_free_path_1e-16_ohm_m2": 10.1, "lowest_plasma_frequency_eV": 5.14, "highest_plasma_frequency_eV": 5.32, "resistivity_times_mean_free_path_along_best_axis_1e-16_ohm_m2": 9.83, "resistivity_times_mean_free_path_along_worst_axis_1e-16_ohm_m2": 10.5, "spin_polarisation_of_current_percent": 49}, "ground_state": {"method": "r²SCAN", "program": "dft", "energy_above_hull_meV_per_atom": 24, "magnetic_order": "ferromagnetic"}, "notes_on_the_results": {"notes": ["The plasma frequency is 5.32 eV in the ab plane and 5.14 along c, with a root mean square of 5.26.", "The resistivity times λ is 9.83 × 10⁻¹⁶ Ω m² in the ab plane and 10.5 along c, with a harmonic mean of 10.1.", "The mean plasma frequency is 4.54 eV for the majority spin and 2.66 eV for the minority spin, which add in squares. In these sums the two spins have 0.27 and 0.61 states per eV and atom, with root-mean-square velocities of 6.69 and 2.58 × 10⁵ m/s. With one relaxation time, the current's spin polarisation is 49%, in favour of the majority spin."]}, "run_times": {"this_property": ["r²SCAN single point with band energies, 73 runs (12 atoms, 648 k-points, spin-polarised): from 23 s (bands at 323 k-points) to 78 s (bands at 320 k-points) on 16 vCPUs (AMD EPYC), summing to 49 min.", "BoltzTraP2, band interpolation and Boltzmann transport, 5 runs (12 atoms): from 12 s (21 bands, 56 irreducible k-points) to 45 s (21 bands, 1,800 irreducible k-points) on 4 vCPUs (Intel Xeon), summing to 2.1 min.", "BoltzTraP2, band interpolation and Boltzmann transport, 2 runs (12 atoms, 21 bands): 2.2 min (4,908 irreducible k-points) and 16 min (12,903 irreducible k-points) on 32 vCPUs.", "Together these used 23 vCPU-hours."]}}